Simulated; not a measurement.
{"formula": "Sc2BiS", "space_group": "R3m", "property": "Bader charges", "method": {"name": "r²SCAN, with Bader's analysis of the density", "program": "our DFT code", "known_error": "In our tests on over 100 crystals, our DFT code's and VASP's mean charges of an element differed by 0.01 e in the median, and by about 0.3 e at most, in perchlorates, where our DFT code's match a calculation with all the electrons."}, "notes": ["Sites are numbered by element in the order of the structure's list, and are given only where an element's atoms differ by 0.05 e or more.", "A Bader charge is not an oxidation state: in a salt it's usually smaller, and in an alloy it also counts how the atoms share the space.", "Our own script averages the atoms' charges, and gives any maximum of the density on a bond between two like atoms of a non-metal or metalloid to those atoms.", "Electrons between the atoms, as in an electride, count as an atom's unless the density has a maximum there.", "The values leave out spin–orbit coupling."], "structure": {"cell": {"a": 3.791, "c": 21.031}, "sites": [["Sc", "3a", 0, 0, 0], ["Sc", "3a", 0, 0, 0.1983], ["Bi", "3a", 0, 0, 0.4317], ["S", "3a", 0, 0, 0.6017]], "relaxed_in": "r²SCAN", "starting_structure": "a calculated one from the Alexandria database"}, "values": {"mean_charges_e": {"Sc": 1.52, "Bi": -1.31, "S": -1.74}, "charges_of_unlike_sites_e": {"Sc1": 1.55, "Sc2": 1.5}, "mean_basin_volumes_Å3": {"Sc": 12.2, "Bi": 36.5, "S": 26.4}}, "ground_state": {"method": "r²SCAN", "program": "our DFT code", "energy_above_hull_meV_per_atom": 132, "magnetic_order": "none"}, "run_times": {"this_property": ["Our DFT code, r²SCAN single point with Bader charges (4 atoms, 2,916 k-points): 30 s on 4 vCPUs (AMD EPYC)."]}}